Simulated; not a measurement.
{"material": "Fm-3m NdTe(100) on Fddd TiSi₂(111)", "family": "joints between two conductors", "design": {"substrate": "TiSi2", "film": "NdTe", "fit": 1}, "method": "One abrupt interface between two stoichiometric slabs in vacuum, at 0 K, with the film strained to the substrate. Indices are on the axes of each space group's standard setting. Each crystal was relaxed beforehand in r²SCAN+rVV10 in VASP. The learned potential PET-MAD ranked its faces and endings, and with D3 chose the arrangement, and but for magnetic metals and some other magnets set the film's thinning and inner displacements and each slab's far face, which DFT holds as they are. r²SCAN+rVV10 in our DFT code (PAW, 480 eV, dipole correction) relaxed up to 6 Å on each side of the interface, and the same atoms of each slab alone, for up to three pairs of endings. The values are those of the pair with the highest work of separation less the cost of its two cuts, which is the potential's less what the bare slabs gain in DFT.", "check_against_measurements": {"summary": "The works were compared with published values for 30 pairs. The 6 pairs of solid elements, whose values rest on estimated surface energies, were 0.27 J/m² off (root mean square), but the 24 of a metal on a carbide, nitride or boride, mostly measured as liquid drops and then raised by 28% (the median by which the solid metals' calculated surface energies exceed their liquids' measured surface tensions), were 1.3 J/m² too high on average, and their differences hardly beat predicting none (1.15 against 1.26 J/m²). The work functions of 41 faces, nearly all of elements, were 0.31 eV off, and 0.11 eV too low on average. Works between other compounds, and the distance, are unchecked. About a fifth of the library was added after this comparison: most of its magnets, ordered alloys and semimetals, every crystal of over 24 atoms, and those with Pr, Nd or a noble gas.", "properties": {"work of separation": {"bar": "missed, with an error in a change of 1.18 J/m², against a bar of 0.45 and 1.44 for predicting no change", "least_change_taken_as_resolved": "1.45 J/m²"}, "contact potential": {"bar": "missed, with an error in a change of 0.41 eV, against a bar of 0.30 and 0.82 for predicting no change", "least_change_taken_as_resolved": "0.45 eV"}}}, "warnings": ["The 4f electrons of Nd are held in the core, as for a trivalent atom, by pslibrary's PAW files with an added f projector that was set by agreement with VASP.", "Nothing tests how far the two crystals would react in time, or whether this interface could be grown. Other faces, endings or oxygen contents can give very different values."], "caution": "Some of these results are doubtful; see the notes after them.", "substrate": {"formula": "TiSi2", "space_group": "Fddd", "lattice_lengths_A": [4.777, 8.226, 8.508], "face": "(111)", "cells_in_the_ending": 1, "outer_planes_before_relaxing": "Si, Si at 0.9 Å, Ti at 1.3 Å, Ti at 2.2 Å (the cut goes through a plane of Si₂, and leaves it partly filled, with Si)", "on_the_relaxed_bare_face": "each element's outermost atom lies at a depth of 0.0 Å for Si and 1.0 Å for Ti", "bare_work_function_eV": 4.58}, "film": {"formula": "NdTe", "space_group": "Fm-3m", "lattice_lengths_A": [6.339, 6.339, 6.339], "face": "(100)", "cells_in_the_ending": 1, "outer_planes_before_relaxing": "NdTe, NdTe at 3.2 Å", "on_the_relaxed_bare_face": "each element's outermost atom lies at a depth of 0.0 Å for Te and 0.7 Å for Nd", "note": "The lattice lengths are the unstrained crystal's, and the bare levels the strained film's.", "bare_work_function_eV": 3.32}, "fit": "7 cells of NdTe(100) on 6 of TiSi₂(111), with [01-3] along [10-1], in 135.0 Å² and 200 atoms; the film is strained by +0.1% and −4.2% in the plane and +0.6% along its normal", "values": {"work_of_separation_J_per_m2": 1.28, "shortest_distance_across_A": 2.9, "contact_potential_eV": -1.26}, "standard_errors": {}, "definitions": {"work_of_separation_J_per_m2": "The energy to part the interface into two relaxed slabs, with the film still strained.", "shortest_distance_across_A": "The shortest distance between an atom of the substrate and one of the film.", "contact_potential_eV": "The film's work function less the substrate's, on the bare faces that join."}, "search": ["the learned potential PET-MAD, with D3's dispersion, relaxed 32 placings, and has a work of separation of 1.49 J/m² for this one", "TiSi₂ ends, before relaxing and in one cell of its face, in Si, Si at 0.9 Å, Ti at 1.3 Å, Ti at 2.2 Å (the cut goes through a plane of Si₂, and leaves it partly filled, with Si)", "NdTe ends, before relaxing and in one cell of its face, in NdTe, NdTe at 3.2 Å", "the potential has no spin, and was given La in place of Nd"], "other_endings": [], "bonding": "shortest distance across 2.90 Å (Nd–Si, the film's atom first); contacts within 1.17 times their covalent radii and 0.7 Å of both atoms' shortest: Nd–Si 11.9 per nm² at 2.90–3.46 Å, Nd–Ti 3.7 per nm² at 3.33–3.52 Å", "structure": {"cell_A": [[2.399, 9.458, 0.0], [-13.07, 4.729, 0.0], [0.0, 0.0, 40.32]], "symbols": "Si Si Ti Ti Si Si Si Si Ti Ti Si Si Si Si Ti Ti Si Si Si Si Ti Ti Si Si Si Si Ti Ti Si Si Si Si Ti Ti Si Si Si Si Ti Ti Si Si Si Si Ti Ti Si Si Si Si Ti Ti Si Si Si Si Ti Ti Si Si Si Si Ti Ti Si Si Si Si Ti Ti Si Si Si Si Ti Ti Si Si Si Si Ti Ti Si Si Si Si Ti Ti Si Si Si Si Ti Ti Si Si Si Si Ti Ti Si Si Si Si Ti Ti Si Si Si Si Ti Ti Si Si Si Si Ti Ti Si Si Si Si Ti Ti Si Si Si Si Ti Ti Si Si Si Si Ti Ti Si Si Si Si Ti Ti Si Si Nd Te Nd Te Nd Te Nd Te Nd Te Nd Te Nd Te Nd Te Nd Te Nd Te Nd Te Nd Te Nd Te Nd Te Nd Te Nd Te Nd Te Nd Te Nd Te Nd Te Nd Te Nd Te Nd Te Nd Te Nd Te Nd Te Nd Te Nd Te", "substrate_atoms": 144, "positions_from_the_learned_potential_A": [[-5.92, 3.97, 6.64], [-3.42, 6.76, 7.22], [-7.05, 9.04, 7.57], [-5.88, 6.27, 8.37], [-4.63, 8.48, 8.98], [-3.47, 5.67, 9.71], [-7.1, 7.9, 9.98], [-5.94, 5.14, 10.96], [-4.68, 7.31, 11.27], [-7.07, 9.24, 12.17], [-7.05, 6.72, 12.5], [-4.67, 8.63, 13.43], [-4.74, 6.13, 13.71], [-7.11, 8.04, 14.64], [-7.09, 5.52, 14.96], [-4.73, 7.45, 15.85], [-4.67, 4.9, 16.16], [-7.07, 6.84, 17.14], [-5.96, 9.09, 17.38], [-4.75, 6.28, 18.15], [-3.53, 8.48, 18.71], [-7.09, 5.61, 19.53], [-5.98, 7.88, 19.72], [-4.7, 5.83, 20.51], [-4.72, 8.7, 6.64], [-4.62, 2.03, 7.22], [-8.25, 4.31, 7.57], [-4.68, 11.0, 8.37], [-5.83, 3.76, 8.98], [-2.27, 10.4, 9.71], [-8.29, 3.17, 9.98], [-4.74, 9.87, 10.96], [-5.88, 2.58, 11.27], [-8.27, 4.51, 12.17], [-5.85, 11.45, 12.5], [-5.87, 3.9, 13.43], [-3.54, 10.86, 13.71], [-8.31, 3.32, 14.64], [-5.89, 10.25, 14.96], [-5.92, 2.72, 15.87], [-3.47, 9.63, 16.2], [-5.85, 11.58, 17.16], [-7.14, 4.34, 17.39], [-3.54, 11.02, 18.25], [-4.71, 3.79, 18.71], [-5.88, 10.35, 19.57], [-7.05, 3.1, 19.91], [-3.48, 10.35, 20.6], [-1.16, 3.97, 6.64], [1.33, 6.76, 7.22], [-2.3, 9.04, 7.57], [-1.12, 6.27, 8.37], [0.12, 8.48, 8.98], [1.29, 5.67, 9.71], [-2.34, 7.9, 9.98], [-1.18, 5.14, 10.96], [0.07, 7.31, 11.27], [-2.32, 9.24, 12.17], [-2.3, 6.72, 12.5], [0.08, 8.63, 13.43], [0.02, 6.13, 13.71], [-2.36, 8.04, 14.64], [-2.34, 5.52, 14.96], [0.04, 7.45, 15.88], [0.07, 4.9, 16.16], [-2.31, 6.87, 17.12], [-1.19, 9.1, 17.43], [-0.03, 6.24, 18.16], [1.22, 8.45, 18.7], [-2.37, 5.78, 19.52], [-1.24, 8.06, 19.94], [0.08, 6.14, 20.51], [0.04, 8.7, 6.64], [0.13, 2.03, 7.22], [-3.5, 4.31, 7.57], [-2.32, 1.54, 8.37], [-1.08, 3.76, 8.98], [0.09, 0.94, 9.71], [-3.54, 3.17, 9.98], [0.02, 9.87, 10.96], [-1.13, 2.58, 11.27], [-3.52, 4.51, 12.17], [-3.49, 1.99, 12.5], [-1.12, 3.9, 13.43], [-1.18, 1.4, 13.71], [-3.56, 3.32, 14.64], [-1.14, 10.25, 14.96], [-1.16, 2.72, 15.88], [1.28, 9.63, 16.15], [-3.5, 2.14, 17.16], [-2.37, 4.36, 17.44], [-1.19, 1.5, 18.16], [-0.0, 3.76, 18.86], [-1.11, 10.51, 19.57], [-2.76, 3.45, 20.46], [-1.08, 1.67, 20.5], [-10.68, 3.97, 6.64], [-8.18, 6.76, 7.22], [-11.81, 9.04, 7.57], [-10.63, 6.27, 8.37], [-9.39, 8.48, 8.98], [-8.22, 5.67, 9.71], [-11.85, 7.9, 9.98], [-10.7, 5.14, 10.96], [-9.44, 7.31, 11.27], [-11.83, 9.24, 12.17], [-11.81, 6.72, 12.5], [-9.43, 8.63, 13.43], [-9.49, 6.13, 13.71], [-11.87, 8.04, 14.64], [-11.85, 5.52, 14.96], [-9.49, 7.44, 15.87], [-9.44, 4.89, 16.17], [-11.83, 6.87, 17.16], [-10.72, 9.1, 17.39], [-9.52, 6.24, 18.18], [-8.3, 8.47, 18.72], [-11.88, 5.66, 19.53], [-10.67, 7.91, 19.75], [-9.44, 5.93, 20.54], [-9.48, 8.7, 6.64], [-6.98, 11.49, 7.22], [-10.61, 13.77, 7.57], [-9.43, 11.0, 8.37], [-8.19, 13.21, 8.98], [-7.03, 10.4, 9.71], [-10.65, 12.63, 9.98], [-9.5, 9.87, 10.96], [-8.24, 12.04, 11.27], [-10.63, 13.97, 12.17], [-10.61, 11.45, 12.5], [-10.63, 3.9, 13.43], [-8.29, 10.86, 13.71], [-10.67, 12.77, 14.64], [-10.65, 10.25, 14.96], [-8.28, 12.17, 15.87], [-8.24, 9.62, 16.16], [-10.62, 11.58, 17.15], [-11.9, 4.35, 17.4], [-8.31, 10.98, 18.15], [-9.47, 3.73, 18.8], [-10.65, 10.39, 19.57], [-9.55, 12.68, 19.91], [-8.21, 10.76, 20.47], [-1.79, 8.29, 33.14], [-1.54, 5.25, 33.68], [-1.54, 5.24, 30.28], [-1.79, 8.28, 30.04], [-1.79, 8.27, 26.85], [-1.55, 5.23, 26.8], [-1.61, 5.16, 22.84], [-1.75, 8.27, 23.64], [-5.18, 10.99, 33.14], [-4.93, 7.95, 33.68], [-4.93, 7.94, 30.28], [-5.18, 10.98, 30.04], [-5.17, 10.98, 26.91], [-4.93, 7.94, 26.91], [-4.82, 8.06, 22.48], [-5.17, 10.99, 23.75], [-4.69, 4.91, 33.14], [-4.44, 1.87, 33.68], [-4.44, 1.86, 30.28], [-4.68, 4.9, 30.04], [-4.7, 4.9, 26.88], [-4.43, 1.86, 26.79], [-4.33, 1.93, 22.93], [-4.77, 4.98, 23.7], [-10.97, 4.23, 33.14], [-8.33, 10.65, 33.68], [-8.32, 10.64, 30.28], [-10.97, 4.23, 30.04], [-10.98, 4.24, 26.87], [-8.33, 10.64, 26.83], [-8.37, 10.66, 23.42], [-11.05, 4.3, 23.65], [-8.08, 7.61, 33.14], [-7.83, 4.57, 33.68], [-7.83, 4.56, 30.28], [-8.07, 7.6, 30.04], [-8.07, 7.59, 26.86], [-7.84, 4.56, 26.86], [-7.89, 4.52, 22.67], [-8.03, 7.57, 23.62], [-1.3, 2.21, 33.14], [1.35, 8.62, 33.68], [1.36, 8.62, 30.28], [-1.29, 2.2, 30.04], [-1.28, 2.19, 26.9], [1.35, 8.61, 26.94], [1.31, 8.53, 22.17], [-1.21, 2.08, 23.74], [-11.47, 10.31, 33.14], [-11.22, 7.27, 33.68], [-11.22, 7.27, 30.28], [-11.47, 10.31, 30.04], [-11.48, 10.31, 26.87], [-11.21, 7.27, 26.88], [-11.28, 7.3, 22.61], [-11.52, 10.34, 23.68]], "relaxed_positions_A": [[-5.92, 3.97, 6.64], [-3.42, 6.76, 7.22], [-7.05, 9.04, 7.57], [-5.88, 6.27, 8.37], [-4.63, 8.48, 8.98], [-3.47, 5.67, 9.71], [-7.1, 7.9, 9.98], [-5.94, 5.14, 10.96], [-4.68, 7.31, 11.27], [-7.07, 9.24, 12.17], [-7.05, 6.72, 12.5], [-4.67, 8.63, 13.43], [-4.74, 6.13, 13.71], [-7.11, 8.04, 14.64], [-7.09, 5.52, 14.96], [-4.74, 7.45, 15.87], [-4.7, 4.9, 16.16], [-7.1, 6.85, 17.14], [-5.96, 9.07, 17.41], [-4.75, 6.27, 18.19], [-3.55, 8.47, 18.74], [-7.12, 5.61, 19.55], [-6.0, 7.88, 19.78], [-4.69, 5.88, 20.54], [-4.72, 8.7, 6.64], [-4.62, 2.03, 7.22], [-8.25, 4.31, 7.57], [-4.68, 11.0, 8.37], [-5.83, 3.76, 8.98], [-2.27, 10.4, 9.71], [-8.29, 3.17, 9.98], [-4.74, 9.87, 10.96], [-5.88, 2.58, 11.27], [-8.27, 4.51, 12.17], [-5.85, 11.45, 12.5], [-5.87, 3.9, 13.43], [-3.54, 10.86, 13.71], [-8.31, 3.32, 14.64], [-5.89, 10.25, 14.96], [-5.93, 2.71, 15.88], [-3.49, 9.63, 16.21], [-5.86, 11.57, 17.18], [-7.15, 4.33, 17.4], [-3.52, 11.02, 18.28], [-4.74, 3.78, 18.78], [-5.87, 10.34, 19.6], [-7.07, 3.11, 19.94], [-3.44, 10.39, 20.62], [-1.16, 3.97, 6.64], [1.33, 6.76, 7.22], [-2.3, 9.04, 7.57], [-1.12, 6.27, 8.37], [0.12, 8.48, 8.98], [1.29, 5.67, 9.71], [-2.34, 7.9, 9.98], [-1.18, 5.14, 10.96], [0.07, 7.31, 11.27], [-2.32, 9.24, 12.17], [-2.3, 6.72, 12.5], [0.08, 8.63, 13.43], [0.02, 6.13, 13.71], [-2.36, 8.04, 14.64], [-2.34, 5.52, 14.96], [0.02, 7.45, 15.88], [0.06, 4.9, 16.16], [-2.32, 6.89, 17.12], [-1.18, 9.09, 17.45], [-0.06, 6.25, 18.18], [1.2, 8.44, 18.74], [-2.38, 5.82, 19.53], [-1.28, 8.11, 19.96], [0.09, 6.2, 20.52], [0.04, 8.7, 6.64], [0.13, 2.03, 7.22], [-3.5, 4.31, 7.57], [-2.32, 1.54, 8.37], [-1.08, 3.76, 8.98], [0.09, 0.94, 9.71], [-3.54, 3.17, 9.98], [0.02, 9.87, 10.96], [-1.13, 2.58, 11.27], [-3.52, 4.51, 12.17], [-3.49, 1.99, 12.5], [-1.12, 3.9, 13.43], [-1.18, 1.4, 13.71], [-3.56, 3.32, 14.64], [-1.14, 10.25, 14.96], [-1.18, 2.73, 15.89], [1.27, 9.63, 16.16], [-3.51, 2.16, 17.17], [-2.39, 4.37, 17.46], [-1.2, 1.5, 18.19], [-0.04, 3.76, 18.9], [-1.08, 10.52, 19.58], [-2.66, 3.47, 20.43], [-1.06, 1.66, 20.54], [-10.68, 3.97, 6.64], [-8.18, 6.76, 7.22], [-11.81, 9.04, 7.57], [-10.63, 6.27, 8.37], [-9.39, 8.48, 8.98], [-8.22, 5.67, 9.71], [-11.85, 7.9, 9.98], [-10.7, 5.14, 10.96], [-9.44, 7.31, 11.27], [-11.83, 9.24, 12.17], [-11.81, 6.72, 12.5], [-9.43, 8.63, 13.43], [-9.49, 6.13, 13.71], [-11.87, 8.04, 14.64], [-11.85, 5.52, 14.96], [-9.51, 7.44, 15.88], [-9.45, 4.89, 16.18], [-11.85, 6.88, 17.16], [-10.71, 9.09, 17.41], [-9.54, 6.24, 18.23], [-8.32, 8.46, 18.77], [-11.89, 5.66, 19.54], [-10.7, 7.92, 19.77], [-9.44, 5.96, 20.58], [-9.48, 8.7, 6.64], [-6.98, 11.49, 7.22], [-10.61, 13.77, 7.57], [-9.43, 11.0, 8.37], [-8.19, 13.21, 8.98], [-7.03, 10.4, 9.71], [-10.65, 12.63, 9.98], [-9.5, 9.87, 10.96], [-8.24, 12.04, 11.27], [-10.63, 13.97, 12.17], [-10.61, 11.45, 12.5], [-10.63, 3.9, 13.43], [-8.29, 10.86, 13.71], [-10.67, 12.77, 14.64], [-10.65, 10.25, 14.96], [-8.29, 12.16, 15.89], [-8.25, 9.61, 16.17], [-10.63, 11.59, 17.15], [-11.9, 4.34, 17.42], [-8.32, 10.98, 18.19], [-9.5, 3.72, 18.83], [-10.67, 10.39, 19.59], [-9.54, 12.69, 19.95], [-8.19, 10.74, 20.49], [-1.77, 8.31, 33.05], [-1.52, 5.27, 33.58], [-1.51, 5.26, 30.19], [-1.76, 8.3, 29.94], [-1.76, 8.29, 26.79], [-1.53, 5.25, 26.81], [-1.57, 5.17, 22.78], [-1.69, 8.3, 23.62], [-5.16, 11.01, 33.05], [-4.91, 7.97, 33.58], [-4.9, 7.96, 30.19], [-5.15, 11.0, 29.94], [-5.15, 11.0, 26.85], [-4.9, 7.96, 26.84], [-4.75, 8.11, 22.51], [-5.11, 11.06, 23.74], [-4.66, 4.93, 33.05], [-4.41, 1.89, 33.58], [-4.41, 1.88, 30.19], [-4.66, 4.92, 29.94], [-4.67, 4.92, 26.84], [-4.41, 1.88, 26.8], [-4.21, 1.96, 22.8], [-4.7, 5.0, 23.7], [-10.95, 4.25, 33.05], [-8.3, 10.67, 33.58], [-8.3, 10.66, 30.19], [-10.94, 4.25, 29.94], [-10.96, 4.26, 26.82], [-8.3, 10.66, 26.81], [-8.32, 10.7, 23.39], [-10.99, 4.32, 23.67], [-8.05, 7.63, 33.05], [-7.8, 4.59, 33.58], [-7.8, 4.58, 30.19], [-8.05, 7.62, 29.94], [-8.04, 7.61, 26.8], [-7.81, 4.58, 26.84], [-7.83, 4.58, 22.64], [-7.97, 7.61, 23.64], [-1.27, 2.23, 33.05], [1.38, 8.64, 33.58], [1.38, 8.64, 30.19], [-1.26, 2.22, 29.94], [-1.26, 2.21, 26.86], [1.37, 8.63, 26.88], [1.37, 8.57, 22.14], [-1.16, 2.13, 23.77], [-11.44, 10.33, 33.05], [-11.2, 7.29, 33.58], [-11.19, 7.29, 30.19], [-11.44, 10.33, 29.94], [-11.45, 10.32, 26.84], [-11.19, 7.29, 26.85], [-11.23, 7.3, 22.59], [-11.47, 10.32, 23.73]], "largest_force_eV_per_A": 0.033}, "notes_on_the_results": {"warnings": ["The joined cell has rearranged, moving an atom of Si in TiSi₂ by 1.4 Å and an atom of Nd in NdTe by 1.5 Å, and another search could end elsewhere."]}, "run_times": ["structure search with the learned potential PET-MAD and D3 (200 atoms): 390 s on 16 vCPUs (AMD EPYC).", "r²SCAN+rVV10 relaxation of a slab in our DFT code, 3 runs (56 to 200 atoms): 147 to 540 s each on 16 vCPUs (AMD EPYC, Intel Xeon).", "r²SCAN+rVV10 single point of a slab in our DFT code, 3 runs (56 to 200 atoms): 55 to 392 s each on 16 vCPUs (AMD EPYC, Intel Xeon)."]}